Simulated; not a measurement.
{"formula": "RuGe2", "space_group": "C2/m", "property": "relaxed structure and formation energy", "method": {"name": "r²SCAN", "program": "dft", "known_error": "On alloys and other crystals with few anions or none in our tests, it missed measured formation enthalpies by 0.05 eV per atom and volumes by 1.5% on average. Its competing phases and elements may have used any of our builds. Put on one zero, their energies agreed within 0.13 meV per atom in nine of ten, but about one magnetic run in fifty ended in another state."}, "notes": ["A learned potential took the relaxation's first steps, and DFT finished it. No distortion of lower symmetry was looked for, except any that an order of spins or orbitals brings, so the crystal may be unstable against one.", "The hull is built from a list of measured and predicted phases of these elements, in the same method. Most of those were relaxed by a learned potential and then loosely by DFT, which in a few left the potential's cell as it was.", "In our tests the cohesive energies of 22 transition metals missed by 0.4 eV per atom on average, and a compound carries its elements' errors in proportion.", "A label such as Ge1 counts that element's sites, in the structure's order.", "The formation energy is relative to hcp Ru and diamond Ge.", "In an intermetallic compound, boride, carbide or silicide of a transition metal, the gap in r²SCAN can be too wide as well as too narrow."], "caution": "Some of these results are doubtful; see the notes after them.", "values": {"formation_energy_eV_per_atom": -0.185, "energy_above_hull_meV_per_atom": 86, "cohesive_energy_eV_per_atom": 4.87, "band_gap_eV": 0.23, "gap_is_direct": false, "least_direct_gap_eV": 0.47, "density_g_per_cm3": 8.5, "volume_Å3_per_atom": 16.04, "magnetic_order": "none", "dimensions_of_bonding": 3, "is_polar": false, "nearest_neighbours_Å": {"Ge–Ge": 2.41, "Ru–Ge": 2.48}, "neighbours": {"Ru": "7 Ge at 2.48 to 2.61 Å and 3 Ru (2 at 3.18 and 1 at 3.22 Å)", "Ge1": "4 Ru (1 at 2.48, 2 at 2.56 and 1 at 2.60 Å) and 2 Ge at 2.69 Å", "Ge2": "3 Ge (1 at 2.41 and 2 at 2.64 Å) and 3 Ru (2 at 2.49 and 1 at 2.61 Å)"}, "lowest_mixture_of_other_formulas": [{"formula": "Ru2Ge3", "space_group": "Pbcn", "share_of_atoms": 0.833, "formation_energy_eV_per_atom": -0.326, "structure_is_from": "the Materials Project"}, {"formula": "Ge", "share_of_atoms": 0.167}], "energy_above_that_mixture_meV_per_atom": 86}, "structure": {"cell": {"a": 8.765, "b": 3.176, "c": 7.358, "beta": 109.95}, "sites": [["Ru", "4i", 0.1424, 0, 0.2077], ["Ge", "4i", 0.1545, 0, 0.8591], ["Ge", "4i", 0.3778, 0, 0.5407]], "relaxed_in": "r²SCAN", "before_relaxation": {"source": "a calculated one from the Alexandria database", "space_group": "C2/m", "cell": {"a": 8.879, "b": 3.188, "c": 7.407, "beta": 110.14}, "sites": [["Ru", "4i", 0.1422, 0, 0.2067], ["Ge", "4i", 0.153, 0, 0.8569], ["Ge", "4i", 0.378, 0, 0.5401]]}}, "notes_on_the_results": {"notes": ["With a gap as narrow as this crystal's, r²SCAN can put the wrong valley lowest, as it does in Ge.", "Another structure of this formula, one built by analogy with a form of OsGe₂, in space group C2/m too but with its atoms arranged differently, lies 40 meV per atom below the crystal. That structure has a formation energy of −0.226 eV per atom and 15.6 Å³ per atom, and is listed with 6 atoms in its primitive cell. On its own mesh of k-points, that structure's gap is zero in r²SCAN.", "No moments survive from a start with parallel spins.", "The band gap is indirect, from a point near k = (0.01, 0.5, −0.5) to a point near k = (0.97, 0.3, −0.19). The least direct gap lies at a point near k = (0.04, 0.51, −0.44). Here k is in the reciprocal axes of the conventional cell."]}, "run_times": {"relaxation_and_ground_state": ["The learned potential PET-MAD, first guess at the structure, which DFT may not use (6 atoms): 11 s on 4 vCPUs (Intel Xeon).", "r²SCAN single point, 5 runs (6 atoms): from 5 s (98 k-points, spin-polarised) to 7 s (120 k-points, light settings) on 4 vCPUs (AMD EPYC), summing to 30 s.", "r²SCAN relaxation (6 atoms, 225 k-points, 6 steps): 10 s on 4 vCPUs (AMD EPYC).", "r²SCAN single point with band energies (6 atoms, 240 k-points, bands at 341 k-points): 8 s on 16 vCPUs (AMD EPYC).", "r²SCAN single point with band energies, 3 runs (6 atoms, 240 k-points): from 9 s (bands at 15 k-points) to 10 s (bands at 45 k-points) on 4 vCPUs (AMD EPYC), summing to 29 s.", "Together these used 7.5 vCPU-minutes."]}}